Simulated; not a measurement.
{"defect": "a vacancy of Ti", "place": "in the electrode's outer plane at interface 1", "stack": "amorphous Ta₂O₅ between TiN(001) electrodes with 5.2 more O per nm²", "series": ["The electrode's outermost Ti site at interface 1, in a stack of amorphous Ta₂O₅ between TiN(001) electrodes with 5.2 more O per nm², by what takes it", "A vacancy of Ti, in a stack of amorphous Ta₂O₅ between TiN(001) electrodes with 5.2 more O per nm², by its depth"], "model": "The clean cell has 282 atoms and an area of 116 Å², with sides of 10.8 and 10.8 Å. It repeats the electrode and the oxide with no vacuum, so it's a shorted capacitor with two interfaces, whose outer planes of metal are 21.3 Å apart. The electrode is 5 atomic planes of rock-salt TiN(001). It has r²SCAN's lattice. The oxide has 6 O atoms beyond its formula for each interface. So thin a glass lies partly in layers along the electrodes. The learned potential PET-MAD melted the oxide and cooled it over 19 ps to its bulk's density, with springs that kept the electrode whole and the layers from mixing. r²SCAN took the lowest of 3 such stacks, tried 28 local disturbances on it (none of the last round lowered it by over 0.06 eV), and relaxed its atoms and period. It is one model, and a real interface has many structures. A barrier comes from a straight line through the oxide's inner potentials, extended towards the metal, though in a glass they can bend. ", "method": "Plane-wave PAW DFT, with waves that fade out about a cutoff of 510 eV and end at 561, a shifted 2×2×1 k-mesh and 0.2 eV of Gaussian smearing, extrapolated to none. The meta-GGA r²SCAN relaxed all the atoms. The screened hybrid HSE06, the meta-GGA LAK and the GGA PBEsol are single points on its structures. Each functional's last run had a search for lower electronic states, and a free spin unless a note says otherwise. A hybrid gives the oxide the widest gap of these, and is the least suited to the metal. The learned potential PET-MAD relaxed 27 starts at this site. r²SCAN relaxed 3 of the resulting forms. Before r²SCAN's lowest form was chosen, another learned potential relaxed 64 distortions of the best so far, and r²SCAN relaxed 1 of the new forms that it gave. The lattice is the clean stack's. Every formation energy includes r²SCAN's step to a 4×4×1 mesh, which is −0.09 eV. The oxide's band edges are its bulk's in the same functional, lined up by the potential at its inner atoms. A glass's lie in the tails of its bands. The cell is neutral, so any charge on the defect comes from the electrodes, whose Fermi level sets it. Every value is for this cell's 8.6 × 10¹³ defects per cm², with no correction to a lone defect. Inside the oxide that density favours smaller charges, lowers a positive defect's levels and raises a negative one's. No value has vibrations or temperature.", "known_errors": "Against 10 measured barriers for electrons, in stacks with stoichiometric interfaces, HSE06 was 1.34 eV off on average (42% of their size), mostly too low. That failed our check, as it did no better between like cases than predicting no change. Against 8 measured barriers for electrons, in stacks with oxidised interfaces, HSE06 was 0.80 eV off on average (25% of their size), mostly too low. That failed our check, as it did no better between like cases than predicting no change. A defect's shift of the barrier had the measured sign in 9 of 9 cases in HSE06, as a median over sites, though 7 of those medians were under 0.1 eV. No formation energy or size of a shift was checked. Where this model's barriers differ from a real gate's, a defect inside the oxide can take another charge there, and its energy differs by about its charge times that. In r²SCAN, doubling the cell's area (at one k-point) lowered the formation energies of charged defects inside the oxide by 0.07 to 0.21 eV in HfO₂ (four cases, averaging 3.5% of their mean size) and by 0.4 to 0.5 eV in SiO₂ (three, 23%). It moved two in amorphous Al₂O₃ by −0.1 and +0.7 eV, the second of which had rebuilt the small cell's glass, and two at an interface by up to 0.06 eV. A harder search, from other random starts, agreed within 0.02 eV in 22 of 23 sampled cases, and lowered one O vacancy in a glass by 1.4 eV (23%). Both used only PET-MAD. Further starts from another learned potential lowered 5 of 50 cases by over 0.1 eV, by a median of 0.4 eV (19%) and up to 4.8, and the method says whether this case had those. No search annealed, so a lower form can still be missed, above all in a glass.", "conventions": "A formation energy exchanges atoms with hcp Ti. A solid element has its r²SCAN structure and no spin, and a hybrid's energy for a metal is a doubtful zero. Edges and peaks count from the Fermi level, and the near atoms' places from the defect, with z rising through the oxide from interface 1 to 2. The barrier runs from the Fermi level to the oxide's conduction edge. The bands' shift fades towards a far electrode because the two are shorted. The barrier's shift follows that of the bands back to the nearer interface, and a positive one raises the electrode's effective work function.", "the_site_in_the_clean_stack_in_r²SCAN": [{"atom": "Ti130", "bonds_angstrom": ["O 1.78", "N 2.11", "N 2.14", "N 2.14", "N 2.18", "N 2.44"], "bader_charge": 2.07}], "formation_energy_eV": {"HSE06": 4.19, "LAK": 3.72, "r²SCAN": 4.41, "PBEsol": 5.01}, "electron_barrier_of_the_clean_interface_eV": {"HSE06": 1.35, "LAK": 1.17, "r²SCAN": 1.09, "PBEsol": 0.96}, "shift_of_that_barrier_eV": {"HSE06": 0.01, "LAK": 0.0, "r²SCAN": 0.01, "PBEsol": 0.02}, "agreement_of_the_functionals": {"formation_energy": "the same sign in all, with a spread of 1.29 eV, or 30% of its mean size", "shift_of_the_barrier": "within 0.02 eV of zero in all, with a spread of 0.02 eV"}, "relaxed_structure": {"r²SCAN": {"bonds_angstrom": {"O271": {"Ti123": 1.78, "Ta237": 1.96}, "N105": {"Ti123": 1.93, "Ti81": 2.02, "Ti110": 2.05, "Ti109": 2.06}, "N111": {"Ti123": 1.95, "Ti93": 1.95, "Ti129": 2.05, "Ti116": 2.09}, "N115": {"Ti97": 1.94, "Ti126": 2.02, "Ti119": 2.15, "Ti109": 2.2}, "N127": {"Ti104": 1.95, "Ti119": 2.02, "Ti128": 2.05, "Ti129": 2.13}, "N103": {"Ti104": 2.04, "Ti81": 2.05, "Ti97": 2.09, "Ti93": 2.1, "Ti78": 2.13}}, "distances_across_the_vacancy_angstrom": {"O271–N111": {"now": 2.95, "clean": 2.81}, "N111–N103": {"now": 3.04, "clean": 2.91}, "N127–N103": {"now": 3.03, "clean": 2.92}, "N105–N103": {"now": 3.07, "clean": 2.95}, "N115–N127": {"now": 3.18, "clean": 2.96}, "N105–N115": {"now": 3.06, "clean": 2.96}}, "new_bonds_between_host_atoms_angstrom": {"Ti123–O271": 1.78}, "broken_bonds_angstrom": {"N89–Ti123": 3.31, "N112–Ti123": 3.51, "N120–Ti123": 3.47}, "largest_move_of_a_host_atom_angstrom": {"within 5 Å": 1.59, "beyond": 0.12}, "near_atoms_angstrom": {"Ti123": [-1.33, 0.86, 0.52], "O271": [-0.34, 0.45, 1.94], "N105": [-2.09, -0.64, -0.41], "N111": [-0.27, 2.17, -0.45], "N127": [2.23, 0.42, -0.45], "N115": [0.51, -2.25, -0.37], "N103": [0.06, -0.03, -2.52], "Ti119": [2.48, -1.52, 0.07], "Ti129": [1.72, 2.44, -0.04], "Ti109": [-1.63, -2.61, 0.0], "Ti97": [0.47, -2.07, -2.3], "Ti81": [-1.95, -0.42, -2.42], "Ti93": [-0.37, 2.02, -2.4], "Ti104": [2.06, 0.38, -2.39], "O264": [1.51, 2.32, 1.75], "O189": [-2.68, 1.7, 1.36], "O275": [2.65, -1.26, 1.84], "Ta237": [0.42, 1.69, 3.25], "Ti110": [-4.12, -0.83, -0.29], "Ti116": [-0.85, 4.15, -0.09], "Ti126": [1.03, -4.18, -0.08], "Ti128": [4.23, 0.84, -0.31], "Ti78": [0.07, -0.04, -4.64]}}}, "other_minima_without_the_electronic_search": {"r²SCAN": [{"eV_higher": 0.23}, {"eV_higher": 0.5}, {"eV_higher": 1.19}]}, "electrons": {"HSE06": {"oxide_edges_nearest_the_defect_in_the_clean_stack_eV": {"valence": -3.43, "conduction": 1.35}, "bader_charges": {"O271": -1.17, "N105": -1.64, "N111": -1.63, "N115": -1.6, "N127": -1.58, "N103": -1.74}, "their_changes_from_the_clean_stack": {"O271": -0.02, "N105": 0.07, "N111": 0.07, "N115": 0.14, "N127": 0.12, "N103": 0.07}, "spin_on_the_near_atoms_muB": 0.0, "shift_of_the_oxide's_bands_eV_by_distance_from_that_interface": {"4 Å": 0.02, "7 Å": 0.02, "10 Å": 0.03, "13 Å": 0.04, "17 Å": 0.05}}, "LAK": {"oxide_edges_nearest_the_defect_in_the_clean_stack_eV": {"valence": -2.74, "conduction": 1.17}, "bader_charges": {"O271": -1.17, "N105": -1.64, "N111": -1.63, "N115": -1.6, "N127": -1.59, "N103": -1.76}, "their_changes_from_the_clean_stack": {"O271": -0.02, "N105": 0.08, "N111": 0.08, "N115": 0.14, "N127": 0.12, "N103": 0.07}, "spin_on_the_near_atoms_muB": 0.0, "shift_of_the_oxide's_bands_eV_by_distance_from_that_interface": {"4 Å": 0.02, "7 Å": 0.02, "10 Å": 0.02, "13 Å": 0.03, "17 Å": 0.04}}, "r²SCAN": {"oxide_edges_nearest_the_defect_in_the_clean_stack_eV": {"valence": -2.63, "conduction": 1.09}, "bader_charges": {"O271": -1.14, "N105": -1.59, "N111": -1.58, "N115": -1.55, "N127": -1.54, "N103": -1.7}, "their_changes_from_the_clean_stack": {"O271": -0.02, "N105": 0.07, "N111": 0.07, "N115": 0.14, "N127": 0.12, "N103": 0.07}, "spin_on_the_near_atoms_muB": 0.0, "shift_of_the_oxide's_bands_eV_by_distance_from_that_interface": {"4 Å": 0.02, "7 Å": 0.02, "10 Å": 0.02, "13 Å": 0.03, "17 Å": 0.04}}, "PBEsol": {"oxide_edges_nearest_the_defect_in_the_clean_stack_eV": {"valence": -2.3, "conduction": 0.96}, "bader_charges": {"O271": -1.08, "N105": -1.51, "N111": -1.5, "N115": -1.47, "N127": -1.45, "N103": -1.6}, "their_changes_from_the_clean_stack": {"O271": -0.02, "N105": 0.06, "N111": 0.06, "N115": 0.13, "N127": 0.12, "N103": 0.07}, "spin_on_the_near_atoms_muB": 0.0, "shift_of_the_oxide's_bands_eV_by_distance_from_that_interface": {"4 Å": 0.03, "7 Å": 0.03, "10 Å": 0.03, "13 Å": 0.03, "17 Å": 0.04}}}, "run_times": ["search of the defect's forms with the learned potential PET-MAD (281 atoms): 366 s on 16 vCPUs (AMD EPYC).", "relaxation with r²SCAN, 5 runs (281 to 282 atoms): 140 to 1,523 s each on 16 vCPUs (AMD EPYC, AMD EPYC 9R45, Intel Xeon, Intel Xeon 6975P-C, Intel Xeon Platinum 8259CL).", "single point with r²SCAN, 4 runs (281 to 282 atoms): 357 to 1,266 s each on 32 vCPUs (AMD EPYC, Intel Xeon).", "relaxations with a learned potential, and not DFT (281 atoms): 13 s on one shared H100.", "single point with HSE06 (282 atoms): 228 s on one H200.", "run in the DFT code that needed a larger machine (281 atoms): 4,246 s on 60 vCPUs (Intel Xeon).", "single point with HSE06 (281 atoms): 265 s on one H100.", "single point with LAK, 2 runs (281 to 282 atoms): 669 to 1,049 s each on 32 vCPUs (AMD EPYC, Intel Xeon).", "single point with PBEsol, 2 runs (281 to 282 atoms): 450 to 1,708 s each on 32 vCPUs (AMD EPYC, AMD EPYC 9755)."]}